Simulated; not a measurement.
{"formula": "Ge8Te7Se", "space_group": "R3m", "property": "point defect", "of": {"defect": "Ge vacancy", "site": ["Ge", "9b", 0.1585, 0.8415, 0.8318]}, "method": {"name": "HSE06 supercell at one k-point, with the atoms held where r²SCAN+rVV10 left them after a search in PBEsol, and corrected for its size", "program": "VASP 6.6.1, with our DFT code for the band gap and the permittivities, and pydefect 0.10.1 for the correction", "known_error": "This sort of defect wasn't checked systematically, but donors' levels deeper than 0.1 eV were 0.3 eV from measured ones on average, and anion vacancies' 0.5 eV."}, "notes": ["At a charge of 0 or above, the vacancy's holes can bond the anions around it in many ways. So further starting structures brought those anions together, or moved one towards the empty site. The most promising new structures, if any, were also relaxed in r²SCAN+rVV10, and count where it finds them clearly lower. A still lower one isn't ruled out.", "A shallow level's depth isn't the hybrid's own, since the model takes its mass and permittivity from the study in r²SCAN."], "caution": "Some of these results are doubtful; see the notes after them.", "values": {"host_band_gap_eV": 0.62, "stable_charges": [0, -1, -2], "transition_levels": [{"charges": "0/-1", "above_valence_band_eV": 0.0, "below_conduction_band_eV": 0.62, "kind": "shallow acceptor"}, {"charges": "-1/-2", "above_valence_band_eV": 0.0, "below_conduction_band_eV": 0.62, "kind": "shallow acceptor"}]}, "structure": {"cell": {"a": 8.284, "c": 21.624}, "sites": [["Ge", "3a", 0, 0, 0], ["Ge", "3a", 0, 0, 0.4993], ["Ge", "9b", 0.1585, 0.8415, 0.8318], ["Ge", "9b", 0.1654, 0.8346, 0.334], ["Te", "3a", 0, 0, 0.2663], ["Te", "9b", 0.1665, 0.8335, 0.0991], ["Te", "9b", 0.1666, 0.8334, 0.5991], ["Se", "3a", 0, 0, 0.7716]], "relaxed_in": "r²SCAN+rVV10", "starting_structure": "an ordered model of a disordered alloy, made by putting other elements into a structure from the Materials Project or the Crystallography Open Database and relaxing it with the learned potential PET-OMat"}, "ground_state": {"method": "r²SCAN+rVV10", "program": "our DFT code", "energy_above_hull_meV_per_atom": 37, "magnetic_order": "none"}, "notes_on_the_results": {"notes": ["Charges from +2 to −2 were calculated, in a supercell of 64 atoms whose images lie 12.0 Å apart. There, at one mean-value k-point, away from Γ, VASP relaxed 33 defect structures with PBEsol, and then, with r²SCAN+rVV10, the best at each charge that the defect held. A relaxation stops, often at its first step in the second functional, once it is predicted to gain under 4 meV more in the first or 8 meV in the second, and that gain is counted. One that runs out of steps may have up to 50 meV left. The size correction (after Kumagai and Oba) uses a static permittivity of 32 to 88 by axis, from our DFT code's perturbation theory with r²SCAN. That functional gives this crystal a direct gap of only 0.50 eV, so the permittivity is a rough one, from a coarse k-mesh that avoids the points of high symmetry. Of three sites it is on the one that is lowest at a charge of −2, by 0.04 and 0.05 eV in PBEsol. Its other charges were started only there, and on another site its levels may differ. Of the four sites that Ge has, only three were calculated.", "VASP then ran HSE06 on two of the defect's structures and on the perfect cell, with the atoms held. Those are the states that were stable in r²SCAN or might become so, and the hybrid hasn't tested any other charge. The valence-band top is the perfect cell's highest level, moved by r²SCAN's step from its k-point to the true top, and the gap of 0.6 eV is HSE06's by our DFT code. These values leave out spin–orbit coupling, which narrows the ground state's gap by 0.08 eV.", "As the Fermi level rises through the gap, the defect's charge goes from 0 to −1, then −2. (0/−1) is shallow: no deeper state of its hole was found, and a hydrogen-like model with a calculated band mass of 0.2 free-electron masses binds it by under 0.01 eV. (−1/−2) is shallow: no deeper state of its hole was found, and a hydrogen-like model with a calculated band mass of 0.2 free-electron masses binds it by under 0.01 eV. No positive state was found to be stable in the gap.", "Counting from the valence-band top, the study from r²SCAN+rVV10's energies, in the same gap, has (0/−1) shallow, under 0.01 eV from the valence-band top by a hydrogen-like model; (−1/−2) shallow, under 0.01 eV from the valence-band top by a hydrogen-like model.", "At a charge of −2, its nearest Se (at first 2.62 Å away) moves about 0.15 Å outwards, and its 4 nearest Te (at first 2.84 to 3.19 Å away) move about 0.05 Å inwards.", "In HSE06 some of the charge is in a band at a charge of −1, so that state is left out.", "These further numbers aren't settled. A state at a charge of −1 isn't counted, since some of the charge is in a band. If it is counted, then by HSE06's own states, at −1 and −2, (−1/−2) lies 0.02 eV above the valence-band top. The energy of so spread a hole depends on the cell. At its one k-point, the perfect crystal's highest filled level lies 0.07 eV below the valence-band top, and the hole gains up to 0.08 eV by exchange with itself.", "The remaining notes are on the crystal's structure and ground state.", "In r²SCAN+rVV10, a gap as narrow as this crystal's is often half the real one, or less."]}, "run_times": {"this_property": ["Our DFT code, r²SCAN single point (16 atoms, 3×3×3 k-mesh): 13 s on 4 vCPUs (Intel Xeon 6975P-C).", "Our DFT code, r²SCAN single point (16 atoms, 98 k-points): 8 s on 16 vCPUs (AMD EPYC).", "Our DFT code, r²SCAN single point with band energies (16 atoms, 4×4×4 k-mesh, bands at 51 k-points): 17 s on 16 vCPUs (AMD EPYC).", "Our DFT code, r²SCAN single point with band energies, 4 runs (16 atoms, 4×4×4 k-mesh): from 19 s (bands at 4 k-points) to 55 s (bands at 25 k-points) on 4 vCPUs (Intel Xeon), summing to 2.6 min.", "Our DFT code, HSE06 single point with band energies (16 atoms, 50 k-points, bands at 3 k-points): 10 min on 16 vCPUs (Intel Xeon).", "Our DFT code, r²SCAN DFPT permittivity and Born charges with their ground state (16 atoms, 25 k-points): 45 min on 4 vCPUs (Intel Xeon Platinum 8488C).", "Our DFT code, r²SCAN DFPT Γ-point phonons with their ground state (16 atoms, 25 k-points): 39 min on 16 vCPUs (Intel Xeon).", "pydefect, finite-size charge corrections, 17 runs: 2 to 3 s each on 4 vCPUs, summing to 44 s.", "Its runs, timed or not, include those on the perfect crystal, and the semilocal search for the defect's structures."]}}